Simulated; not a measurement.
{"step": "Ir(acac)(CO)2* → Ir(CH3C(O)CC(CH3)O)(CO)2* + H*", "covered_by": "B*, 4 in the cell, or 2.2 a nm²", "abbreviations": {"acac": "acetylacetonate, C5H7O2"}, "face": "Ir(211)", "about": "Part of a network of reactions for the thermal atomic layer deposition of Ir on itself. The slab was cut from the crystal at rev-vdW-DF2's lattice (a = 3.859 Å), and is 8.5 Å thick, with its lowest 50% of atoms held. It has (111) terraces three atoms wide, between (100) steps. In rev-vdW-DF2's tests of this slab with Cl, CO and an adatom, a finer k-mesh than the energies' moved an energy of adsorption by up to 0.008 eV (0.4%), a wider cell (where the site was the same) by 0.009 eV (0.5%), and more held layers by 0.02 eV (1.2%), where the percentages are of those energies' mean size.", "method": "Plane-wave PAW DFT in our DFT code. rev-vdW-DF2 made the structures and vibrations, from starts that learned potentials proposed, and r²SCAN+rVV10, optB88-vdW and RPBE are single points on those structures. optB88-vdW is close kin to rev-vdW-DF2, so their agreement shows little. RPBE has no dispersion, so it binds large fragments too weakly, to the slab and to each other. A star marks what is adsorbed. Energies are electronic, with no zero-point energy unless they say so. PET-MAD ran with D3 dispersion. The slab is Ir120, with its lowest 60 atoms held, in a cell of 1.82 nm² by 25 Å, with a dipole correction. Its k-mesh is 2×2 shifted for structures and 2×2 shifted for energies, which are extrapolated from a Gaussian smearing of 0.2 eV. Each energy had a search for lower electronic states. rev-vdW-DF2's also tested for a magnet, and the other methods have spin only where it found one. In a bond or a structure the slab's atoms are marked (s) and the layer's (l), and z is from the slab's highest atom under the layer alone. Atoms count as bonded within 1.22 times the sum of their covalent radii plus 0.1 Å, and hollows of different stacking aren't told apart. Wavenumbers are with the slab held still, so by the reduced mass the stretch of a bond to one of its atoms is too low, by up to about half where that atom is much the lighter. The layer is held still too, so the stretch of a heavy atom's bond to one of its light atoms can be several times too low. The layer serves as the surface. Its atoms stay near their places in the lowest arrangement found in which all touch the slab, and none of the slab's moves by over about 1.8 Å. Each energy is taken against that layer alone. Whatever the equation names is added to the whole layer. Whether such a layer would form, or last at a process's temperature, isn't tested here. Each reactant and product is at its lowest found, in a cell of its own with the whole layer.", "the_layer_alone_in_rev-vdW-DF2": {"copies_by_their_bonds": {"B to 4 Ir": 4}}, "search": "The learned potential PET-MAD began 18 scans and 40 guesses with the bonds half made, and refined the lowest. DFT tried 2 of its lowest paths, and a lower one may exist. Moves between sites are taken to be faster than the step.", "known_errors": ["Against 15 barriers of small molecules on Ru, Rh, Ir and NiAl, derived from measurements (three are those of functionals that match molecular beams, one of them RPBE), the mean absolute error was 0.41 eV (46% of the mean size) in rev-vdW-DF2, 0.50 (55%) in r²SCAN+rVV10, 0.35 (39%) in optB88-vdW and 0.16 (18%) in RPBE. On average rev-vdW-DF2 put the 7 from the gas 0.56 eV (77%) too low, the 5 splittings on the surface 0.29 eV (31%) too low and the 3 recombinations 0.28 eV (22%) too high. In rev-vdW-DF2, 29 differences between them of over 0.2 eV (0.87 on average) were 58% off, and 86% had the right sign. So rev-vdW-DF2 missed our pass mark (0.2 eV and 25%, with differences under 50% off and 85% right in sign). RPBE met it. Trends between faces are barely tested. No measured case had a halogen, a precursor or a large ligand, or was on Mo or a silicide.", "In all 26 whole reactions that were checked against tabulated enthalpies (of metal halides, carbonyls and RuO₄), all four methods put the way from the gaseous precursor to the film too far uphill, by a mean 1.6 to 1.9 eV a molecule (47% to 57% of the mean size). Their spread doesn't show this error, and how it's shared among the steps is unknown.", "That check is of clean faces. Among spectators only two values were checked, water's binding among O on Ru and CO's barrier to burning among O on Rh (with 0.44 of a layer, against the measured 0.5), and the mean absolute error was 0.18 eV (20% of the mean size) in rev-vdW-DF2, 0.33 (37%) in r²SCAN+rVV10, 0.18 (21%) in optB88-vdW and 0.27 (30%) in RPBE. These are too few for a pass.", "A lower arrangement may exist. A fragment that is no step's reactant has seldom had such a start.", "Of 161 random states and tops on covered faces, a search twice as long from another seed found one lower by over 0.1 eV for 29 (18%), by 1.12 eV at most, and only a higher one for 25. It found one for 1 of the 2 that had none.", "In 14 random cases with no spin in the narrower cells, VASP's r²SCAN+rVV10 gave the saddles' heights over their two ends within 0.008 eV of this program's on average (1.0% of their mean size), and 0.04 eV at worst."], "outcome": "The top is a saddle that was converged on DFT's forces, with a negative curvature along its mode. DFT relaxations from its two sides gave the structures before and after it. Those could stop at 0.05 eV/Å, so either may be a shelf and no true minimum.", "top_above_the_reactants_eV": {"covered": {"rev-vdW-DF2": 0.98, "r²SCAN+rVV10": 0.88, "optB88-vdW": 1.15, "RPBE": 1.58, "range": "0.70 eV, 61% of their mean size (0.27 eV without RPBE)"}, "clean": {"rev-vdW-DF2": 1.04, "r²SCAN+rVV10": 1.1, "optB88-vdW": 1.12, "RPBE": 0.93}}, "top_above_the_free_molecule_eV": {"covered": {"rev-vdW-DF2": -2.54, "r²SCAN+rVV10": -3.13, "optB88-vdW": -2.39, "RPBE": -0.25, "range": "2.88 eV, 139% of their mean size (0.74 eV without RPBE)", "signs": "agree"}, "clean": {"rev-vdW-DF2": -3.32, "r²SCAN+rVV10": -3.99, "optB88-vdW": -3.12, "RPBE": -1.04}}, "rise_of_the_top_from_the_clean_face_eV": {"rev-vdW-DF2": 0.78, "r²SCAN+rVV10": 0.86, "optB88-vdW": 0.73, "RPBE": 0.79, "range": "0.13 eV, 16% of their mean size (0.13 eV without RPBE)", "signs": "agree"}, "rates": {"about": "By transition-state theory, at kT/h over the highest in free energy of the top and the two sides, with no tunnelling, diffusion or count of equivalent paths. Where two fragments meet, a constant is per site, and is to be multiplied by both coverages. The adsorbate's atoms vibrate harmonically on a rigid slab, with imaginary modes and those under 50 cm⁻¹ raised to that, which understates the entropy of what is loosely bound. They leave out the layer's own vibrations and the entropy of its arrangements. The products apart have no energy here, so no rise to them is counted.", "°C": [200, 300, 400], "forward": {"rev-vdW-DF2_zero_point_change_to_the_top_eV": -0.17, "rev-vdW-DF2_prefactor_over_the_top_at_300_°C_per_s": "6.8e+11", "log10_rate_constant_per_s": {"rev-vdW-DF2": [3.1, 4.7, 5.8], "r²SCAN+rVV10": [4.2, 5.6, 6.6], "optB88-vdW": [1.3, 3.2, 4.5], "RPBE": [-3.2, -0.6, 1.3], "range": [7.4, 6.2, 5.3], "range_without_RPBE": [2.9, 2.4, 2.1]}}, "from_the_gas": {"about": "Of an ideal gas that is trapped at every collision, and then either leaves or takes this step, on 15 sites a nm².", "collisions_per_site_and_s_at_10_Pa": [4300.0, 3900.0, 3600.0], "log10_chance_per_collision": {"rev-vdW-DF2": [0.0, 0.0, 0.0], "r²SCAN+rVV10": [0.0, 0.0, 0.0], "optB88-vdW": [0.0, 0.0, 0.0], "RPBE": [-2.6, -3.2, -3.6], "range": [2.6, 3.2, 3.6], "range_without_RPBE": [0.0, 0.0, 0.0]}}}, "in_rev-vdW-DF2": {"apart": {"Ir(acac)(CO)2*": "Ir to 1 B and 2 Ir; C to 1 Ir (×2)"}, "along_the_path": {"before": {"eV_against_the_top_on_the_structures_mesh": -0.21, "parting_C8–H9_Å": 1.15, "bonded": "Ir to 1 B and 2 Ir; C to 1 Ir (×2); C to 2 Ir"}, "top": {"eV_against_the_top_on_the_structures_mesh": 0.0, "parting_C8–H9_Å": 1.5, "bonded": "Ir to 1 B and 2 Ir; C to 1 Ir (×2); C to 2 Ir; H to 1 Ir"}, "after": {"eV_against_the_top_on_the_structures_mesh": -0.5, "parting_C8–H9_Å": 2.88, "bonded": "Ir to 1 B and 2 Ir; C to 1 Ir (×2); C to 2 Ir; H to 2 Ir"}}, "at_the_top": {"bonds_to_the_slab_Å": {"Ir1–B(l)": [2.09], "Ir1–Ir(s)": [2.71, 2.95], "C6–Ir(s)": [2.28], "C8–Ir(s)": [2.12, 2.16], "H9–Ir(s)": [1.67], "C18–Ir(s)": [1.93]}, "own_bonds_Å": {"C2–C6": 1.51, "Ir1–O7": 2.09, "C6–O7": 1.31, "C6–C8": 1.5, "C8–C10": 1.47, "C10–C11": 1.49, "Ir1–O15": 2.1, "C10–O15": 1.27, "Ir1–C16": 1.84, "C16–O17": 1.16, "Ir1–C18": 2.19, "C18–O19": 1.18}, "bader_charge_e": -0.29, "bader_charges_e": {"Ir1": 0.64, "C2": 0.02, "C6": 0.65, "O7": -1.05, "C8": -0.24, "C10": 0.82, "C11": 0.01, "O15": -1.04, "C16": 0.96, "O17": -1.1, "C18": 0.82, "O19": -1.07}, "work_function_eV": {"the_layer_alone": 5.61, "with_it": 5.16}, "wavenumbers_cm-1": "859i 49 54 70 79 91 97 125 138 155 162 178 185 192 203 235 252 282 344 354 398 438 450 473 483 496 532 544 583 612 653 659 832 906 974 978 996 1000 1175 1216 1292 1329 1342 1383 1404 1412 1414 1457 1835 1910 1988 2898 2923 2994 3002 3030 3060", "structure_Å": "Ir1 0.00 0.00 2.14; C2 -3.88 1.81 2.48; H3 -3.97 2.06 3.55; H4 -4.32 2.63 1.89; H5 -4.44 0.88 2.30; C6 -2.43 1.58 2.17; O7 -1.90 0.57 2.81; C8 -1.52 2.68 1.71; H9 -2.41 3.90 1.78; C10 -0.27 2.89 2.45; C11 0.20 4.26 2.81; H12 0.86 4.61 1.99; H13 0.80 4.21 3.73; H14 -0.62 4.98 2.90; O15 0.46 1.93 2.84; C16 1.67 -0.75 2.30; O17 2.70 -1.26 2.46; C18 -1.07 -1.91 2.04; O19 -1.38 -2.54 2.99; Ir(s) -1.63 1.30 0.06; Ir(s) -1.01 -1.53 0.15; B(l) 0.36 0.25 0.10; Ir(s) -2.13 3.96 0.14"}}, "notes": ["Ir(acac)(CO)2* is bound differently on the clean face (Ir to 5 Ir; C to 1 Ir (×3); O to 1 Ir), so the two faces' values are of unlike states.", "The two faces' tops are bound in unlike ways, so their difference includes a change of path."], "run_times": ["a search for a fragment's layers with the learned potential PET-MAD (163 atoms): 7,019 s on 16 vCPUs (AMD EPYC).", "anneals by molecular dynamics, and relaxations with a learned potential, and not DFT (124 atoms): 29 s on one shared H100.", "relaxations with a learned potential, and not DFT (124 atoms): 1 s on one shared H100.", "rev-vdW-DF2 relaxation of a slab in our DFT code, 4 runs (124 atoms): 175 to 586 s each on 16 vCPUs (AMD EPYC, Intel Xeon).", "rev-vdW-DF2 single point on a slab in our DFT code, with a search for lower electronic states, 3 runs (124 to 143 atoms): 92 to 499 s each on 16 vCPUs (AMD EPYC, Intel Xeon).", "a search for a fragment's poses with the learned potential PET-MAD (143 atoms): 3,828 s on 16 vCPUs (Intel Xeon).", "a search for a step's saddles with the learned potential PET-MAD (143 atoms): 1,264 s on 16 vCPUs (AMD EPYC).", "rev-vdW-DF2 search for a saddle and its ends in our DFT code, with the learned potential PET-MAD choosing the steps (143 atoms): 2,308 s on 16 vCPUs (AMD EPYC).", "r²SCAN+rVV10 single point on a slab in our DFT code, with a search for lower electronic states, 2 runs (124 to 143 atoms): 532 to 743 s each on 16 vCPUs (Intel Xeon).", "optB88-vdW single point on a slab in our DFT code, with a search for lower electronic states, 2 runs (124 to 143 atoms): 94 to 117 s each on 16 vCPUs (AMD EPYC).", "RPBE single point on a slab in our DFT code, with a search for lower electronic states, 2 runs (124 to 143 atoms): 61 to 73 s each on 16 vCPUs (AMD EPYC).", "rev-vdW-DF2 force constants of an adsorbate by finite differences in our DFT code, 4 runs (143 atoms): 1,273 to 3,458 s each on 16 vCPUs (AMD EPYC, Intel Xeon)."]}